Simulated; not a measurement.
{"formula": "Si", "space_group": "Fd-3m", "property": "the elastic constants, and the bulk, shear and Young's moduli", "method": {"name": "small strains, starting from the crystal as relaxed in r²SCAN+D4", "program": "our DFT code", "run_in": "r²SCAN+D4", "as_run": ["Our DFT code strained the relaxed crystal, in r²SCAN+D4."], "in_general": "The cell is strained slightly along each independent direction, its atoms are relaxed, and the elastic constants are read from the stresses, in the ground state's own method and magnetic order. The moduli are Hill's means for a dense polycrystal at 0 K. They say how a perfect crystal gives at first, and nothing of when it yields or breaks. Our DFT code, VASP or ABINIT gives the forces and stresses, and our own scripts fit the constants to them. Outside our DFT code they also relax the atoms, and they correct VASP's stress for its cutoff."}, "notes": ["Our DFT code strained the relaxed crystal, in r²SCAN+D4."], "values": {"bulk_modulus_in_GPa": 98, "shear_modulus_in_GPa": 69, "Young's_modulus_in_GPa": 168}, "structure": {"origin_choice": 2, "cell": {"a": 5.429}, "sites": [["Si", "8a", 0.125, 0.125, 0.125]], "relaxed_in": "r²SCAN+D4", "starting_structure": "a measured one from the Crystallography Open Database"}, "notes_on_the_results": {"notes": ["Elastic constants in GPa (atoms relaxed under strains of about 1%): C₁₁ = 169, C₁₂ = 62.9, C₄₄ = 81.9.", "A polycrystal, by Hill's mean: bulk modulus 98.4 GPa, shear modulus 68.9 GPa, Young's modulus 168 GPa, Poisson's ratio 0.22.", "A scan of these strained cells with the program dftd4 found no sharp step in D4."]}, "run_times": {"this_calculation": ["Our DFT code, r²SCAN+D4 relaxation in a fixed cell for the elastic constants, 3 runs (2 atoms, 11×11×11 k-mesh): from 4 s (1 step) to 7 s (3 steps) on 4 vCPUs (Intel Xeon), summing to 17 s.", "dftd4, D4 dispersion coefficients under strain (2 atoms): 1 s on 4 vCPUs (AMD EPYC).", "Together these used 72 vCPU-seconds."]}}